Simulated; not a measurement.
{"formula": "AgIn12Bi3", "space_group": "P4/mmm", "property": "plasma frequency and Fermi velocity", "method": {"name": "r²SCAN", "program": "The DFT code and BoltzTraP2 26.3.1", "known_error": "In our tests on 28 metals, its plasma frequencies missed the measured ones by 13% in the median and were mostly too high, most of all in the magnets Fe and FeSn, at 1.7 and 2.6 times the measured."}, "notes": ["BoltzTraP2 interpolated the bands from 2189 irreducible k-points. The sums over the Fermi surface are at 300 K, without spin–orbit coupling. The plasma frequency is Drude's, unscreened. All electrons are taken to have one mean free path λ, which isn't calculated. Correlations that make electrons heavier are left out."], "caution": "The crystal's structure or ground state is in some doubt; see the notes after the results.", "structure": {"cell": {"a": 4.434, "c": 22.213}, "sites": [["Ag", "1a", 0, 0, 0], ["In", "1c", 0.5, 0.5, 0], ["In", "1d", 0.5, 0.5, 0.5], ["In", "2h", 0.5, 0.5, 0.2158], ["In", "4i", 0, 0.5, 0.1047], ["In", "4i", 0, 0.5, 0.3713], ["Bi", "1b", 0, 0, 0.5], ["Bi", "2g", 0, 0, 0.2608]], "relaxed_in": "r²SCAN", "starting_structure": "a calculated one from the Alexandria database"}, "values": {"plasma_frequency_eV": 6.12, "rms_fermi_velocity_1e5_m_per_s": 9.46, "resistivity_times_mean_free_path_1e-16_ohm_m2": 13.3, "lowest_plasma_frequency_eV": 4.1, "highest_plasma_frequency_eV": 6.91, "resistivity_times_mean_free_path_along_best_axis_1e-16_ohm_m2": 10.7, "resistivity_times_mean_free_path_along_worst_axis_1e-16_ohm_m2": 25.8}, "ground_state": {"method": "r²SCAN", "program": "dft", "energy_above_hull_meV_per_atom": 82, "magnetic_order": "none"}, "notes_on_the_results": {"notes": ["The plasma frequency is 6.91 eV in the ab plane and 4.10 along c, with a root mean square of 6.12. On their own k-mesh, these sums have 0.44 states per eV and atom at the Fermi level.", "The resistivity times λ is 10.7 × 10⁻¹⁶ Ω m² in the ab plane and 25.8 along c, with a harmonic mean of 13.3.", "The remaining notes are on the crystal's structure and ground state.", "The crystal's relaxation moved far from the starting structure."]}, "run_times": {"this_property": ["r²SCAN single point with band energies, 12 runs (16 atoms, 98 k-points): from 12 s (bands at 63 k-points) to 2.0 min (bands at 320 k-points) on 16 vCPUs, summing to 16 min.", "BoltzTraP2, band interpolation and Boltzmann transport, 6 runs (16 atoms, 13 bands): from 6 s (40 irreducible k-points) to 42 s (2,189 irreducible k-points) on 4 vCPUs (AMD EPYC), summing to 87 s.", "Together these used 4.3 vCPU-hours."]}}